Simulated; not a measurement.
{"formula": "Tl2SeBr6", "space_group": "I4/m", "property": "band gap under pressure", "method": {"name": "r²SCAN+rVV10, from cells of slightly less and more volume with the shape and atoms relaxed, at 0 K", "program": "dft", "known_error": "In our tests of r²SCAN on nine mostly stiff crystals without moments, the gap's dE/d ln V was on average 1.0 eV from the measured one and its dE/dP 7 meV per GPa, though a soft crystal's error per GPa can be many times that."}, "notes": ["The slopes leave out spin–orbit coupling, which can change them.", "The remaining notes are on the crystal's structure and ground state.", "Without spin–orbit coupling, the gap in r²SCAN+rVV10 of a halide of Tl or Pb is typically about 10% too narrow."], "caution": "Some of these results are doubtful; see the notes after them.", "structure": {"cell": {"a": 7.174, "c": 10.601}, "sites": [["Tl", "4d", 0, 0.5, 0.25], ["Se", "2a", 0, 0, 0], ["Br", "4e", 0, 0, 0.2436], ["Br", "8h", 0.2165, 0.2862, 0]], "relaxed_in": "r²SCAN+rVV10", "starting_structure": "a calculated one, made by putting other elements into a structure from the Materials Project or the Crystallography Open Database and relaxing it with the learned potential PET-OMat"}, "values": {"gap_slope_with_pressure_meV_per_GPa": null, "gap_slope_with_log_volume_eV": null, "least_direct_gap_slope_with_log_volume_eV": 1.94, "hydrostatic_bulk_modulus_GPa": 22.4}, "ground_state": {"method": "r²SCAN+rVV10", "program": "dft", "energy_above_hull_meV_per_atom": 0, "band_gap_eV": 1.83, "band_gap_with_spin_orbit_eV": 1.77, "magnetic_order": "none"}, "notes_on_the_results": {"notes": ["With 2% less and more volume (steps of 0.02 in ln V), and the shape and atoms relaxed, the pressure changes by +0.47 and −0.42 GPa, which is a bulk modulus of 22.4 GPa. Each 1% of volume changes a by 0.34% and c by 0.32%.", "The r²SCAN+rVV10 gap changes by −49 meV when squeezed and by +38 meV when stretched. Those make no single slope, as the top of the valence bands moves to another k-point when stretched. The squeezed side alone gives a dE/d ln V of 2.47 eV and the stretched side 1.91, and neither counts as a result.", "The least direct gap changes by −41 meV when squeezed and by +37 meV when stretched, so its dE/d ln V is 1.94 eV and its dE/dP is −86.8 meV per GPa."]}, "run_times": {"this_property": ["r²SCAN+rVV10 relaxation in a fixed cell, 7 runs (9 atoms, 144 k-points): from 3 s (1 step) to 14 s (4 steps) on 16 vCPUs, summing to 59 s.", "r²SCAN+rVV10 single point with band energies, 3 runs (9 atoms, 4×4×4 k-mesh, bands at 17 k-points): 12 to 13 s each on 4 vCPUs (Intel Xeon), summing to 38 s.", "Together these used 18 vCPU-minutes."]}}